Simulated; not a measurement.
{"material": "amorphous C₆₁Si₃₉ at 2.719 g/cm³", "family": "covalent amorphous films", "design": {"base": "Si", "second": "C", "second_percent": 61, "third": null, "third_percent": 0, "fourth": null, "fourth_percent": 0, "packing": 101}, "nominal_atomic_percent": {"C": 61.0, "Si": 39.0}, "method": "One cell of this glass, which learned potentials quenched from the melt and DFT then relaxed. One cell's values scatter about the glass's. Springs hindered gas molecules from forming while it was hot, and where there is Si they also hinder any O from bonding to C or H. The density is an input. So fast a quench leaves far more dangling bonds than a real film has, and the composition may really crystallise or unmix. VASP then calculated the cells in r²SCAN+rVV10 at one k-point, without spin. A cell counts as relaxed if no force is over 0.15 eV/Å. A learned potential proposes how the ions follow a strain or a field, and directions in which it slides are pinned. That can leave one cell's modulus a fifth too high. The moduli are Voigt's averages, an upper bound. Neighbours are counted within 0.4 Å of the sum of their covalent radii but not across four-membered rings, and their means are over the atoms other than hydrogen. The mean bond length averages each kind of bond's median, and leaves out bonds to hydrogen. The formation energy is from the elements' crystals and molecules, whose runs had their own cutoff and k-meshes, with no correction. The electrons' responses are plain r²SCAN's. The spectrum is of independent electrons on a finer mesh, with the empty bands raised by HSE06's shift. The index is at 633 nm, from ε∞ in a finite field, with that spectrum's dispersion. A defect's absorption can pull a cell's index below √ε∞.", "check_against_measurements": {"summary": "Against measurements on deposited films, at their measured densities, this method's mean error, and its root-mean-square error in a change, were: Young's modulus 15% high and 31% (9 cases, and 4 with no value); index 31% high and 76% (10 cases, and 7 with no value); dielectric constant κ 4% low and 23% (13 cases, and 1 with no value). Over amorphous materials of all sorts, they were 1% high and 2% for 50 bond lengths, and 1% high and 13% for 53 coordination numbers. The index did no better than predicting no change. No formation energy or thermal conductivity was compared.", "properties": {"Young's modulus": {"bar": "missed, with an error in a change of 31%, against a bar of 22% and 143% for predicting no change", "least_change_taken_as_resolved": "37%"}, "dielectric constant κ": {"bar": "missed, with an error in a change of 23%, against a bar of 15% and 40% for predicting no change", "least_change_taken_as_resolved": "27%"}, "mean bond length": {"bar": "missed, with an error in a change of 2.7% among films, against a bar of 2% and 22% for predicting no change", "least_change_taken_as_resolved": "4%"}, "mean coordination number": {"bar": "missed, with an error in a change of 13% (15% among films), against a bar of 10% and 69% for predicting no change", "least_change_taken_as_resolved": "17%"}}, "failed": {"refractive index": "an error in a change of 76%, against a bar of 3.5% and 18% for predicting no change"}}, "atoms_in_the_cell": {"C": 61, "Si": 39}, "density_g_per_cm3": 2.719, "youngs_modulus_gpa": 281.283, "mean_coordination": 3.78, "mean_bond_length_angstrom": 1.846, "formation_energy_ev_per_atom": 0.358, "pressure_gpa": -8.507, "bulk_modulus_gpa": 137.972, "shear_modulus_gpa": 121.22, "electronic_dielectric_constant": 8.331, "hse06_gap_between_levels_at_gamma_ev": 0.991, "failures": [], "structure_from_the_learned_potential": {"cubic_cell_side_angstrom": 10.374, "positions_angstrom": {"C": [[7.976, 7.762, 7.271], [9.5, 0.287, 4.463], [2.479, 8.483, 3.603], [3.624, 4.681, 9.121], [4.377, 9.855, 5.176], [9.67, 2.139, 0.872], [8.44, 6.704, 1.085], [8.708, 3.174, 1.285], [2.502, 5.643, 8.532], [1.385, 1.055, 0.331], [8.933, 3.69, 8.3], [7.203, 1.588, 3.74], [2.951, 6.968, 5.867], [3.448, 7.562, 1.562], [7.973, 5.962, 2.366], [3.621, 8.146, 2.88], [9.608, 4.994, 7.623], [2.563, 1.65, 9.93], [2.883, 8.568, 8.558], [2.455, 4.941, 2.741], [1.585, 0.848, 3.792], [0.645, 2.045, 1.1], [1.359, 2.273, 3.415], [7.939, 6.286, 10.241], [1.957, 9.729, 7.947], [5.942, 4.006, 5.59], [9.08, 7.723, 6.229], [1.516, 3.363, 6.235], [4.434, 6.619, 1.071], [1.106, 8.207, 3.154], [5.748, 10.141, 8.438], [6.801, 5.301, 10.305], [0.776, 10.209, 0.243], [9.128, 0.191, 8.679], [0.942, 1.957, 6.878], [5.202, 7.023, 8.236], [3.952, 1.865, 7.143], [9.3, 3.772, 4.466], [6.998, 4.802, 6.321], [1.505, 9.462, 6.444], [0.029, 7.689, 9.31], [8.069, 1.754, 6.437], [2.46, 3.797, 1.737], [7.003, 0.72, 0.7], [6.938, 8.913, 3.306], [4.75, 5.748, 2.105], [1.44, 6.559, 5.973], [1.031, 7.697, 1.768], [1.078, 5.114, 3.393], [9.978, 9.809, 1.168], [4.574, 4.363, 6.112], [3.7, 5.508, 3.157], [1.474, 2.752, 2.08], [7.192, 0.424, 6.276], [4.019, 1.831, 0.206], [9.032, 6.779, 5.023], [4.057, 2.347, 4.093], [5.82, 6.968, 4.953], [6.258, 2.846, 8.779], [2.158, 7.463, 1.005], [5.858, 3.267, 2.206]], "Si": [[7.233, 2.096, 1.966], [6.448, 6.693, 6.782], [2.422, 1.214, 8.035], [8.681, 2.062, 4.701], [7.491, 7.092, 3.858], [3.375, 2.979, 5.721], [3.542, 0.625, 3.803], [1.159, 5.037, 7.2], [3.458, 6.999, 7.612], [0.498, 6.662, 4.276], [8.77, 5.042, 5.79], [9.511, 1.89, 7.701], [0.419, 7.99, 6.527], [8.96, 6.672, 8.584], [7.627, 10.281, 4.452], [4.233, 5.903, 4.96], [5.202, 8.538, 4.028], [7.582, 9.688, 7.767], [9.299, 4.508, 2.661], [8.841, 0.585, 0.186], [2.875, 8.792, 5.378], [5.248, 0.463, 6.664], [5.855, 2.844, 4.108], [7.346, 3.23, 7.313], [4.1, 2.565, 2.071], [7.718, 3.753, 9.792], [9.862, 7.919, 0.814], [0.727, 0.537, 5.51], [4.766, 8.723, 9.032], [6.296, 9.468, 1.471], [4.629, 3.529, 7.927], [0.367, 9.533, 8.972], [1.859, 7.185, 9.55], [0.796, 3.634, 4.499], [5.711, 1.27, 9.701], [5.083, 5.899, 9.751], [3.037, 3.456, 10.338], [6.373, 4.966, 1.77], [0.202, 10.054, 3.04]]}}, "structure_relaxed_by_dft": {"cubic_cell_side_angstrom": 10.374, "positions_angstrom": {"C": [[7.93, 7.752, 7.313], [9.585, 0.253, 4.491], [2.566, 8.498, 3.575], [3.628, 4.634, 9.085], [4.41, 9.762, 5.288], [9.722, 2.165, 0.9], [8.481, 6.669, 1.041], [8.826, 3.252, 1.315], [2.465, 5.589, 8.531], [1.381, 1.032, 0.312], [8.901, 3.662, 8.261], [7.161, 1.601, 3.585], [2.866, 6.921, 5.843], [3.546, 7.758, 1.439], [7.983, 5.943, 2.325], [3.712, 8.261, 2.826], [9.587, 4.981, 7.631], [2.531, 1.629, 9.884], [2.813, 8.534, 8.457], [2.423, 5.015, 2.685], [1.671, 0.816, 3.713], [0.698, 2.015, 1.128], [1.419, 2.283, 3.415], [7.924, 6.31, 10.202], [1.899, 9.695, 7.89], [5.973, 3.868, 5.652], [8.872, 7.998, 6.043], [1.528, 3.354, 6.25], [4.424, 6.711, 0.97], [1.153, 8.185, 3.152], [5.722, 10.108, 8.572], [6.77, 5.334, 10.25], [0.809, 10.169, 0.247], [9.1, 0.194, 8.752], [0.948, 1.935, 6.866], [5.126, 6.999, 8.153], [3.963, 1.789, 7.087], [9.266, 3.697, 4.474], [7.003, 4.833, 6.346], [1.474, 9.45, 6.37], [0.026, 7.678, 9.272], [8.068, 1.662, 6.427], [2.43, 3.863, 1.696], [6.997, 0.84, 0.803], [7.071, 8.918, 3.58], [4.728, 5.861, 2.067], [1.335, 6.541, 6.008], [1.096, 7.662, 1.738], [1.021, 5.103, 3.37], [9.967, 9.783, 1.185], [4.54, 4.324, 6.062], [3.665, 5.584, 3.114], [1.461, 2.79, 2.101], [7.246, 0.318, 6.366], [3.995, 1.842, 0.273], [8.98, 6.787, 4.969], [4.086, 2.298, 3.978], [5.781, 6.907, 4.941], [6.216, 2.801, 8.751], [2.206, 7.596, 0.942], [5.841, 3.404, 2.165]], "Si": [[7.286, 2.352, 1.883], [6.421, 6.646, 6.748], [2.412, 1.176, 7.999], [8.595, 1.901, 4.658], [7.462, 7.03, 3.816], [3.382, 2.916, 5.65], [3.72, 0.493, 3.78], [1.115, 4.992, 7.221], [3.378, 6.906, 7.559], [0.465, 6.673, 4.245], [8.756, 5.041, 5.797], [9.486, 1.878, 7.694], [0.329, 8.037, 6.489], [8.937, 6.655, 8.578], [8.128, 9.592, 5.054], [4.177, 5.861, 4.944], [5.275, 8.523, 4.108], [7.552, 9.675, 7.937], [9.356, 4.515, 2.69], [8.817, 0.587, 0.272], [2.881, 8.739, 5.38], [5.272, 0.395, 6.687], [5.867, 2.892, 4.04], [7.221, 3.154, 7.174], [4.09, 2.756, 2.049], [7.634, 3.776, 9.665], [9.905, 7.882, 0.809], [0.817, 0.563, 5.457], [4.631, 8.695, 8.776], [6.445, 0.097, 2.629], [4.605, 3.494, 7.854], [0.336, 9.54, 8.984], [1.848, 7.171, 9.529], [0.793, 3.619, 4.513], [5.681, 1.268, 9.799], [5.034, 5.899, 9.704], [2.967, 3.436, 10.296], [6.341, 5.085, 1.734], [0.271, 10.008, 3.022]]}}, "run_times": ["melt and quenches on learned NEPs in LAMMPS, and an anneal on PET-MAD-S 1.6, 6 runs (100 atoms): 2,882 to 3,192 s each on 4 vCPUs (Intel Xeon).", "r²SCAN+rVV10 relaxation in VASP, 6 runs (100 atoms): 489 to 1,065 s each on 16 vCPUs (AMD EPYC, Intel Xeon).", "r²SCAN response to a field in VASP, 2 runs (100 atoms): 924 to 2,407 s each on 16 vCPUs (AMD EPYC).", "r²SCAN+rVV10 force constants in VASP, 2 runs (100 atoms): 596 to 604 s each on 16 vCPUs (AMD EPYC).", "r²SCAN+rVV10 elastic constants in VASP, 6 runs (100 atoms): 677 to 862 s each on 16 vCPUs (AMD EPYC).", "HSE06 levels in VASP, 4 runs (100 atoms): 81 to 105 s each on 16 vCPUs (AMD EPYC).", "r²SCAN optical spectrum in VASP, 4 runs (100 atoms): 297 to 447 s each on 16 vCPUs (AMD EPYC, Intel Xeon).", "r²SCAN response to a field in VASP, with no result, 2 runs: 43 to 81 s each on 16 vCPUs (AMD EPYC, Intel Xeon)."]}